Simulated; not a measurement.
{"formula": "CsRb2K2ReO6", "space_group": "C2/m", "property": "relaxed structure and formation energy", "method": {"name": "r²SCAN", "program": "dft", "known_error": "On oxides and halides in our tests, it missed measured formation enthalpies by 0.07 eV per atom and volumes by 1% on average. Its competing phases and elements may have used any of our builds. Put on one zero, their energies agreed within 0.13 meV per atom in nine of ten, but about one magnetic run in fifty ended in another state."}, "notes": ["A learned potential took the relaxation's first steps, and DFT finished it. No distortion of lower symmetry was looked for, except any that an order of spins or orbitals brings, so the crystal may be unstable against one.", "The values with spin–orbit coupling rest on a further run, with no atom moved. All the others leave it out.", "The hull is built from a list of measured and predicted phases of these elements, in the same method. Most of those were relaxed by a learned potential and then loosely by DFT, which in a few left the potential's cell as it was.", "In our tests the cohesive energies of 22 transition metals missed by 0.4 eV per atom on average, and a compound carries its elements' errors in proportion.", "A label such as O1 counts that element's sites, in the structure's order.", "Our list of phases has no other structure of this formula, so none was compared.", "The gap in r²SCAN is typically 20 to 30% too narrow, by our tests."], "values": {"formation_energy_eV_per_atom": -1.795, "energy_above_hull_meV_per_atom": 9, "cohesive_energy_eV_per_atom": 4.17, "band_gap_eV": 2.7, "gap_is_direct": false, "least_direct_gap_eV": 2.77, "density_g_per_cm3": 5.01, "volume_Å3_per_atom": 18.36, "magnetic_order": "none", "formation_energy_with_spin_orbit_eV_per_atom": -1.789, "band_gap_with_spin_orbit_eV": 2.64, "least_direct_gap_with_spin_orbit_eV": 2.71, "dimensions_of_bonding": 3, "is_polar": false, "nearest_neighbours_Å": {"Re–O": 1.9, "K–O": 2.68, "Rb–O": 2.72, "Cs–O": 2.84}, "neighbours": {"Cs": "6 O (4 at 2.84 and 2 at 3.31 Å)", "Rb": "6 O (2 at 2.72, 2 at 2.75 and 2 at 3.41 Å)", "K": "6 O (2 at 2.68, 2 at 2.71 and 2 at 2.75 Å)", "Re": "6 O at 1.90 Å [ReO₆ octahedron]", "O1": "1 Re at 1.90 Å, 2 Rb at 2.75 Å, 2 K at 2.75 Å and 1 Cs at 3.31 Å", "O2": "1 Re at 1.90 Å, 2 K at 2.68 and 2.71 Å, 2 Rb at 2.72 and 3.41 Å and 1 Cs at 2.84 Å"}, "shortest_distances_of_other_pairs_Å": {"K–K": 3.65, "Cs–Rb": 3.65, "K–Re": 3.67, "Rb–Rb": 3.68, "Cs–K": 3.72, "Rb–K": 3.72, "Rb–Re": 3.73, "Cs–Re": 3.85}, "lowest_mixture_of_other_formulas": [{"formula": "Rb2K3ReO6", "space_group": "C2/m", "share_of_atoms": 0.667, "formation_energy_eV_per_atom": -1.821, "structure_is_from": "OQMD"}, {"formula": "Cs2Rb3ReO6", "space_group": "C2/m", "share_of_atoms": 0.222, "formation_energy_eV_per_atom": -1.774, "structure_is_from": "OQMD"}, {"formula": "Cs5ReO6", "space_group": "C2/m", "share_of_atoms": 0.111, "formation_energy_eV_per_atom": -1.765, "structure_is_by_analogy": true}], "energy_above_that_mixture_meV_per_atom": 9}, "structure": {"cell": {"a": 6.481, "b": 10.991, "c": 6.476, "beta": 107.17}, "sites": [["Cs", "2a", 0, 0, 0], ["Rb", "4g", 0, 0.3324, 0], ["K", "4h", 0, 0.1661, 0.5], ["Re", "2d", 0, 0.5, 0.5], ["O", "4i", 0.3188, 0, 0.684], ["O", "8j", 0.1747, 0.3777, 0.6736]], "relaxed_in": "r²SCAN", "before_relaxation": {"source": "a calculated one from the Open Quantum Materials Database", "space_group": "C2/m", "cell": {"a": 6.465, "b": 10.986, "c": 6.475, "beta": 107.31}, "sites": [["Cs", "2a", 0, 0, 0], ["Rb", "4g", 0, 0.3323, 0], ["K", "4h", 0, 0.1665, 0.5], ["Re", "2d", 0, 0.5, 0.5], ["O", "4i", 0.3151, 0, 0.6853], ["O", "8j", 0.1776, 0.3759, 0.6765]]}}, "notes_on_the_results": {"notes": ["The formation energy is relative to bcc Cs, bcc Rb, bcc K, hcp Re and O₂ molecules.", "No moments survive from a start with parallel spins.", "The band gap is indirect, from the zone-boundary point k = (0.5, 0.5, 0) to the zone-boundary point k = (0.5, 0.5, −0.5). The least direct gap lies at the zone-boundary point k = (0.5, 0.5, −0.5). Here k is in the reciprocal axes of the conventional cell."]}, "run_times": {"relaxation_and_ground_state": ["The learned potential PET-MAD, first guess at the structure, which DFT may not use (12 atoms): 11 s on 4 vCPUs (AMD EPYC).", "r²SCAN single point, 3 runs (12 atoms): from 15 s (3×3×3 k-mesh) to 46 s (192 k-points) on 4 vCPUs (Intel Xeon), summing to 90 s.", "r²SCAN relaxation (12 atoms, 36 k-points, 5 steps): 29 s on 4 vCPUs (Intel Xeon).", "r²SCAN single point with band energies (12 atoms, 45 k-points, bands at 109 k-points): 6 s on 16 vCPUs (AMD EPYC).", "r²SCAN single point with band energies (12 atoms, 45 k-points, bands at 52 k-points): 18 s on 4 vCPUs (Intel Xeon).", "r²SCAN+SOC single point with band energies (12 atoms, 3×3×3 k-mesh, bands at 10 k-points): 13 s on 16 vCPUs (Intel Xeon).", "Together these used 15 vCPU-minutes."]}}